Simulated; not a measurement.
{"formula": "V2OF4", "space_group": "C2/c", "property": "orbital make-up of the electronic states", "method": {"name": "r²SCAN+U (U = 1 eV on V), with Löwdin's projections of the states", "program": "our DFT code", "known_error": "In our tests on eleven compounds of Cr to Ni, VASP's U, which acts on other orbitals than our DFT code's, gave the d states 1 to 9 points more of the valence edge, in one made the lowest empty state another band's, and moved the d states' centre up by up to 0.4 eV and the anion's p down by up to 0.6 in the five where those were compared, while another choice of orbitals often changes a share by 10 to 60% of itself."}, "notes": ["Our DFT code projects the states on free atoms' orbitals, made orthogonal by Löwdin's method, and our own script averages over energy, so counts and shares are approximate.", "A shell's centre is the mean energy of the middle 80% of its filled states, over all its element's atoms, and its marks are the means around their 10% and 90% points. Its count includes its share of the bonds, so a formally empty shell has one too.", "What a shell has below the lowest energy that is counted, as in the 2s bands of N, O and F, is left out, so its count can be short.", "Energies are from the valence-band top, and states are counted down to −12 eV. A shell may have gaps between its marks, so its centre is a mean and needn't be a level. Weight in a distant band can pull a mark far out, and the centre too.", "The U lowers the filled states of the shell that it acts on and raises the empty ones, so these figures depend on its size.", "The shares of the highest filled and the lowest empty state are means over any states that are degenerate with them. Those within 0.3 eV can differ, since a flatter band nearby can outweigh that state.", "The rest of the states lies in shells that aren't named, such as most elements' outer s, or in no orbital, as between the atoms. Most metals' empty p shells aren't projected on, so their neighbours' counts and shares take in part of that weight.", "The remaining notes are on the crystal's structure and ground state.", "In our tests on five chlorides and bromides, the gap in r²SCAN with a U was up to 1.5 eV too narrow. We have tested no fluoride, whose gap may be several eV too narrow.", "r²SCAN+U can choose the wrong magnetic order, or give one to a crystal that really has none."], "caution": "The crystal's structure or ground state is in some doubt; see the notes after the results.", "structure": {"cell": {"a": 12.613, "b": 4.823, "c": 5.559, "beta": 104.22}, "sites": [["V", "8f", 0.136, 0.2429, 0.281], ["O", "4e", 0, 0.1367, 0.25], ["F", "8f", 0.1136, 0.4162, 0.9532], ["F", "8f", 0.2022, 0.0826, 0.631]], "relaxed_in": "r²SCAN+U (U = 1 eV on V)", "starting_structure": "a calculated one from the Alexandria database"}, "values": {"filled_shells": {"V 3d": {"electrons_per_atom": 3.1, "centre_eV": -2.28, "lower_mark_eV": -6.8, "upper_mark_eV": -0.1}, "O 2p": {"electrons_per_atom": 4.7, "centre_eV": -4.22, "lower_mark_eV": -5.6, "upper_mark_eV": -3.2}, "F 2p": {"electrons_per_atom": 5.6, "centre_eV": -5.84, "lower_mark_eV": -7.4, "upper_mark_eV": -4.2}}, "shares_within_0.3_eV_of_the_valence_band_top_percent": {"V 3d": 90, "F 2p": 7, "O 2p": 2, "the rest": 1}, "shares_within_0.3_eV_of_the_conduction_band_bottom_percent": {"V 3d": 70, "O 2p": 24, "F 2p": 4, "the rest": 3}, "shares_of_the_highest_filled_state_percent": {"V 3d": 88, "F 2p": 8, "O 2p": 2, "the rest": 1}, "shares_of_the_lowest_empty_state_percent": {"V 3d": 71, "O 2p": 24, "F 2p": 3, "the rest": 3}}, "ground_state": {"method": "r²SCAN+U", "program": "our DFT code", "energy_above_hull_meV_per_atom": 68, "magnetic_order": "antiferromagnetic"}, "notes_on_the_results": {"notes": ["The remaining notes are on the crystal's structure and ground state.", "The electrons with a U may settle in several states, and this is the lowest that a search found in this cell."]}, "run_times": {"this_property": ["Our DFT code, r²SCAN+U single point with density of states (28 atoms, 60 k-points, 693-point k-mesh for the density of states, spin-polarised): 1.9 min on 16 vCPUs (AMD EPYC)."]}}